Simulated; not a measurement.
{"formula": "C12H10Br2O6", "space_group": "P2_1/c", "property": "orbital make-up of the electronic states", "method": {"name": "r²SCAN+rVV10, with Löwdin's projections of the states", "program": "our DFT code", "known_error": "In our tests on 61 crystals, our DFT code and VASP agreed within 0.05 eV on a centre and 1 point on a share nine times in ten, but another choice of orbitals often changes a share by 10 to 60% of itself, and typically moves a centre by 0.1 eV, or by 0.3 for an early metal's d and 0.7 for a metal's p."}, "notes": ["Our DFT code projects the states on free atoms' orbitals, made orthogonal by Löwdin's method, and our own script averages over energy, so counts and shares are approximate.", "A shell's centre is the mean energy of the middle 80% of its filled states, over all its element's atoms, and its marks are the means around their 10% and 90% points. Its count includes its share of the bonds, so a formally empty shell has one too.", "What a shell has below the lowest energy that is counted, as in the 2s bands of N, O and F, is left out, so its count can be short.", "Energies are from the valence-band top, and states are counted down to −12 eV. A shell may have gaps between its marks, so its centre is a mean and needn't be a level. Weight in a distant band can pull a mark far out, and the centre too.", "The shares of the highest filled and the lowest empty state are means over any states that are degenerate with them. Those within 0.3 eV can differ, since a flatter band nearby can outweigh that state.", "The rest of the states lies in shells that aren't named, such as most elements' outer s, or in no orbital, as between the atoms.", "These states are calculated without spin–orbit coupling, which would split Br 4p."], "caution": "The crystal's structure or ground state is in some doubt; see the notes after the results.", "values": {"filled_shells": {"C 2p": {"electrons_per_atom": 2.5, "centre_eV": -4.79, "lower_mark_eV": -9.0, "upper_mark_eV": -1.6}, "H 1s": {"electrons_per_atom": 0.7, "centre_eV": -4.31, "lower_mark_eV": -9.5, "upper_mark_eV": -1.6}, "O 2p": {"electrons_per_atom": 4.5, "centre_eV": -3.4, "lower_mark_eV": -7.2, "upper_mark_eV": -0.6}, "Br 4p": {"electrons_per_atom": 4.9, "centre_eV": -1.96, "lower_mark_eV": -5.2, "upper_mark_eV": -0.5}}, "shares_within_0.3_eV_of_the_valence_band_top_percent": {"O 2p": 41, "C 2p": 31, "Br 4p": 25, "the rest": 2}, "shares_within_0.3_eV_of_the_conduction_band_bottom_percent": {"C 2p": 56, "O 2p": 37, "Br 4p": 5, "the rest": 2}, "shares_of_the_highest_filled_state_percent": {"O 2p": 40, "C 2p": 31, "Br 4p": 26, "the rest": 3}, "shares_of_the_lowest_empty_state_percent": {"C 2p": 58, "O 2p": 37, "Br 4p": 3, "the rest": 2}}, "structure": {"cell": {"a": 10.054, "b": 4.926, "c": 15.25, "beta": 116.3}, "sites": [["C", "4e", 0.0332, 0.207, 0.1491], ["C", "4e", 0.141, 0.0813, 0.6493], ["C", "4e", 0.2292, 0.6727, 0.4161], ["C", "4e", 0.3696, 0.6655, 0.9638], ["C", "4e", 0.4059, 0.5035, 0.8959], ["C", "4e", 0.4596, 0.6705, 0.06], ["H", "4e", 0.0347, 0.0226, 0.1098], ["H", "4e", 0.0511, 0.1523, 0.2229], ["H", "4e", 0.1222, 0.0315, 0.5749], ["H", "4e", 0.1319, 0.603, 0.1859], ["H", "4e", 0.2537, 0.1571, 0.6897], ["O", "4e", 0.1144, 0.6715, 0.9012], ["O", "4e", 0.2254, 0.064, 0.8942], ["O", "4e", 0.3314, 0.5246, 0.808], ["Br", "4e", 0.4191, 0.6193, 0.6473]], "relaxed_in": "r²SCAN+rVV10", "starting_structure": "a measured one from the Crystallography Open Database"}, "ground_state": {"method": "r²SCAN+rVV10", "program": "our DFT code", "energy_above_hull_meV_per_atom": 297, "magnetic_order": "none"}, "notes_on_the_results": {"notes": ["The remaining notes are on the crystal's structure and ground state.", "In our tests on crystals of molecules, so narrow a gap in r²SCAN+rVV10 was typically 25 to 40% narrower than HSE06's, which may itself be too narrow."]}, "run_times": {"this_property": ["Our DFT code, r²SCAN+rVV10 single point with density of states (60 atoms, 45 k-points, 264-point k-mesh for the density of states): 2.9 min on 16 vCPUs (Intel Xeon)."]}}